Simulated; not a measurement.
{"formula": "LiCuVO4", "space_group": "Imma", "property": "band gap and magnetic moments under pressure", "method": {"name": "r²SCAN, from cells of slightly less and more volume with the shape and atoms relaxed, at 0 K", "program": "dft", "known_error": "In our tests of r²SCAN on nine mostly stiff crystals without moments, the gap's dE/d ln V was on average 1.0 eV from the measured one and its dE/dP 7 meV per GPa, though a soft crystal's error per GPa can be many times that, and those tests say nothing of a magnet's slopes."}, "notes": ["The remaining notes are on the crystal's structure and ground state.", "r²SCAN can choose the wrong magnetic order, or give one to a crystal that really has none."], "caution": "The crystal's structure or ground state is in some doubt; see the notes after the results.", "structure": {"cell": {"a": 5.638, "b": 5.739, "c": 8.764}, "sites": [["Li", "4c", 0.25, 0.25, 0.25], ["Cu", "4a", 0, 0, 0], ["V", "4e", 0, 0.25, 0.6164], ["O", "8h", 0, 0.0137, 0.7269], ["O", "8i", 0.2366, 0.25, -0.001]], "relaxed_in": "r²SCAN", "starting_structure": "a measured one from the Crystallography Open Database"}, "values": {"gap_slope_with_pressure_meV_per_GPa": -63.4, "gap_slope_with_log_volume_eV": 5.79, "least_direct_gap_slope_with_log_volume_eV": 5.04, "log_moment_slope_with_log_volume": 0.04, "hydrostatic_bulk_modulus_GPa": 91.4}, "ground_state": {"method": "r²SCAN", "program": "dft", "energy_above_hull_meV_per_atom": 5, "band_gap_eV": 1.08, "magnetic_order": "antiferromagnetic"}, "notes_on_the_results": {"notes": ["With 2% less and more volume (steps of 0.02 in ln V), and the shape and atoms relaxed, in the same magnetic order, the pressure changes by +2.01 and −1.65 GPa, which is a bulk modulus of 91.4 GPa. Each 1% of volume changes a by 0.08%, b by 0.13% and c by 0.80%.", "The r²SCAN gap changes by −118 meV when squeezed and by +113 meV when stretched, so dE/d ln V is 5.79 eV and dE/dP is −63.4 meV per GPa.", "The least direct gap changes by −104 meV when squeezed and by +98 meV when stretched, so its dE/d ln V is 5.04 eV and its dE/dP is −55.2 meV per GPa.", "The integral of the spin density's size, which is 0.14 μB per atom, changes by −0.09% when squeezed and by +0.09% when stretched, so d ln m/d ln V is 0.04.", "The remaining notes are on the crystal's structure and ground state.", "Learned potentials relaxed some other structures of this formula and put them higher, and DFT didn't calculate them, so one may still be lower.", "Without a U, the gap in r²SCAN of a compound with moments on an open d shell can be several times too narrow."]}, "run_times": {"this_property": ["r²SCAN relaxation in a fixed cell, 9 runs (28 atoms, 160 k-points, spin-polarised): from 55 s (2 steps) to 97 s (5 steps) on 16 vCPUs (AMD EPYC), summing to 12 min.", "r²SCAN single point with band energies, 3 runs (28 atoms, 160 k-points, bands at 40 k-points, spin-polarised): 51 to 63 s each on 16 vCPUs (AMD EPYC), summing to 2.8 min.", "Together these used 3.8 vCPU-hours."]}}